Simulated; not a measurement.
{"formula": "C7H5KOS", "space_group": "C2/c", "property": "lattice thermal conductivity", "of": {"temperature_K": 600}, "method": {"name": "the phonons' Boltzmann equation with three-phonon, four-phonon and isotope scattering, and wave-like tunnelling between branches, on forces from r²SCAN+rVV10", "program": "The DFT code, phono3py 4.13 and FourPhonon 1.3, with our own scripts for the force constants", "known_error": "In our tests near 300 K, some in PBEsol, crystals that were too anharmonic for this method or had imaginary modes came out at 0.3 to 4 times the measured value."}, "notes": ["An element's sites are numbered in the order in which the structure lists them.", "Wavevectors q are in the reciprocal axes of the conventional cell.", "The remaining notes are on the crystal's structure and ground state.", "The gap in r²SCAN+rVV10 is typically 20 to 30% too narrow, by our tests."], "caution": "Some of these results are doubtful; see the notes after them.", "values": {"conductivity_W_per_m_K": null}, "structure": {"cell": {"a": 30.821, "b": 4.013, "c": 11.699, "beta": 98.32}, "sites": [["K", "8f", 0.0409, 0.1399, 0.1361], ["H", "8f", 0.1144, 0.4316, 0.7409], ["H", "8f", 0.1514, 0.0906, 0.5675], ["H", "8f", 0.1844, 0.4027, 0.1803], ["H", "8f", 0.2228, 0.0669, 1.0094], ["H", "8f", 0.2395, 0.087, 0.3149], ["C", "8f", 0.0861, 0.4291, 0.4501], ["C", "8f", 0.1281, 0.3371, 0.4079], ["C", "8f", 0.1377, 0.4236, 0.2989], ["C", "8f", 0.1592, 0.1586, 0.4831], ["C", "8f", 0.1775, 0.3322, 0.2654], ["C", "8f", 0.199, 0.0702, 0.45], ["C", "8f", 0.2083, 0.1563, 0.3409], ["O", "8f", 0.0819, 0.3536, 0.551], ["S", "8f", 0.0451, 0.3681, 0.8594]], "relaxed_in": "r²SCAN+rVV10", "starting_structure": "a measured one from the Crystallography Open Database"}, "ground_state": {"method": "r²SCAN+rVV10", "program": "dft", "energy_above_hull_meV_per_atom": 159, "magnetic_order": "none"}, "notes_on_the_results": {"notes": ["The conductivity isn't settled, since the calculation gives its phonons a mean width of 35.1% of their frequencies, counting none as over 100%, which is too wide for the method, whose limit is 8%. That width may be the method's error, since the crystal has stiff bonds, with phonons up to 3188 cm⁻¹, and where such bonds swing, as in a molecular ion, this method can overstate four-phonon scattering. Without four-phonon scattering, whose calculated rates are unsure once they are so high, the mean width would be 5.5%. The fitted force constants give no imaginary phonon.", "The mesh of phonons is too coarse for it. Much of the heat would pass by tunnelling between modes, which this method overestimates in a crystal of weakly bound layers, chains or molecules. The solution itself came to 2.88 W/(m K), as a mean over directions. That and the figures below may be far off, and count as no values. In our tests, crystals that were too anharmonic mostly came out at 0.4 to 0.9 times their measured conductivities, but CuI at 4 times. The force constants were fitted to the forces in 70 randomly displaced supercells, with Born charges found by perturbation theory with r²SCAN.", "By direction, the solution came to 2.50 W/(m K) along a, 1.34 along b and 4.80 along c. The lowest isn't settled, since much of it is tunnelling between modes, which this method overestimates across weakly bound layers or chains.", "The heat capacity is 2.31 MJ/(m³ K). In displacements as large as classical thermal motion's, the cubic forces are 18% of the harmonic ones. The strongest bonds set that figure, which says little of a loosely held atom. Over all the modes, most of which carry little heat, the phonons' widths are on average 35.1% of their frequencies, and would be 5.5% without four-phonon scattering. Four-phonon collisions make 54% of the scattering of those that carry the heat.", "Half of the heat is carried by phonons below 34 cm⁻¹, and nine tenths below 112, in a spectrum that reaches 3188 and whose widest gap runs from 1622 to 3140. Half is carried by free paths of over 0.59 nm, in modes that hold 0.63% of the heat capacity. Half is carried by phonons that are faster than 1.3 km/s, and half by those that live longer than 0.45 ps. These medians follow whichever modes still carry the heat, so more scattering can raise them.", "By frequency, in steps of 20 cm⁻¹ from zero, the shares of the heat are 23, 32, 15, 13, 5, 2, 2, 2 and 1%, with 5% above 180. By branch, counted from the lowest at each wavevector, the first 6 carry 14, 25, 13, 2, 1 and 2%, and the other 174 together 41%.", "These are the 8 modes with the largest shares of the heat on this mesh of 90 wavevectors, each with its number of equivalent wavevectors, its frequency, speed and lifetime, and their joint share: branch 3 at q = (1/3, 0, 0), ×2, 15 cm⁻¹, 4.0 km/s, 4.2 ps, 9.9%; branch 2 at q = (1/3, 0, 0), ×2, 6 cm⁻¹, 1.7 km/s, 8.7 ps, 3.7%; branch 2 at q = (1/3, 1/5, 0), ×4, 31 cm⁻¹, 1.5 km/s, 0.82 ps, 3.6%; branch 7 at q = (1/3, 1/5, 0), ×4, 51 cm⁻¹, 1.4 km/s, 0.86 ps, 3.2%; branch 2 at q = (0, 1/5, 0), ×2, 31 cm⁻¹, 1.7 km/s, 0.81 ps, 2.8%; branch 1 at q = (1/3, 0, 0), ×2, 5 cm⁻¹, 1.3 km/s, 11 ps, 2.7%; branch 1 at q = (0, 1/5, 0), ×2, 28 cm⁻¹, 1.3 km/s, 1.2 ps, 2.3%; branch 2 at q = (1/3, 0, 1/3), ×2, 22 cm⁻¹, 1.8 km/s, 1.4 ps, 2.3%. The modes nearest Γ also stand for the longer waves that the mesh misses, so their shares, and those of the lowest frequencies, depend on the mesh. The four-phonon rates are sampled at random, so the lifetime and share of a mode that is scattered mostly that way can be far off.", "It would be 3% higher without four-phonon scattering, the same with one isotope of each element, and the same by relaxation times. Tunnelling between modes gives 99% of it, or 2.8 W/(m K), which is left out of the shares of the heat above. In grains of 100 nm, whose walls scatter every phonon, it is 2.88 W/(m K), or 100% as much. That includes 2.8 W/(m K) of tunnelling, which was calculated again with the walls' scattering added to the modes' widths. Of the heat in those grains, tunnelling aside, half is carried below 34 cm⁻¹ and nine tenths below 112, and the lowest three branches carry 53%. Tunnelling isn't calculated again for the mean values without four-phonon scattering and with one isotope of each element, but is held at 2.8 W/(m K).", "By the fitted force constants, the lowest optical mode at Γ is 35 cm⁻¹, with 74% of its kinetic energy on C (17% on C7 and 15% on C6); and the lowest mode of the waves that double the cell, at the zone-boundary point q = (1, 0, 0), is 11 cm⁻¹, moving the atoms mostly along c, with 40% of its kinetic energy on C, 27% on K and 22% on S. Under 40 cm⁻¹ the fit can be off by tens of cm⁻¹, and can hide a weak instability. A mode can be low because its atoms are heavy, so these shares needn't show which atom is held most loosely.", "At 600 K its phonons are strongly damped. Heat then also shifts their frequencies, which is left out, and can change the value by a third or more. The widths and the four-phonon share may be too high, and the conductivity too low, since the crystal has stiff bonds, with phonons up to 3188 cm⁻¹, and where such bonds swing, as in a molecular ion, this method can overstate four-phonon scattering. Hydrogen's zero-point motion is large, and its effect on the force constants is left out. In our test, r²SCAN gave LiH 1.5 times its measured conductivity, and NaH 3 times a pressed pellet's.", "In its harmonic spectrum, by frozen waves, a mode at Γ or on the zone's boundary is too soft, beside the calculation's noise, to be sure of its frequency or that it's real.", "The remaining notes are on the crystal's structure and ground state.", "Its volume ends 5% smaller than in the measured structure from which it began. The calculation leaves out thermal and zero-point expansion."]}, "run_times": {"this_property": ["Drawing of randomly displaced supercells: 11 s on 4 vCPUs (AMD EPYC).", "r²SCAN+rVV10 single point, 74 runs: from 9 s (180 atoms, 1 k-point) to 58 s (300 atoms, 3 k-points) on 16 vCPUs, summing to 27 min.", "r²SCAN DFPT permittivity and Born charges with their ground state (60 atoms, 40 k-points, further k-points of its own for the field's response): 54 s on 16 vCPUs (Intel Xeon).", "phono3py and FourPhonon, phonon Boltzmann transport with three-phonon scattering and randomly sampled four-phonon processes, after a fit of force constants to given forces (60 atoms, 90 three-phonon q-points): 53 min on 32 vCPUs (AMD EPYC).", "Together these used 36 vCPU-hours."]}}